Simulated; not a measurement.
{"formula": "RbPbSmBr6", "space_group": "P-31c", "property": "band gap", "method": {"name": "HSE06, without phonons or spin–orbit coupling, but for the values that name the coupling", "program": "Our DFT code (and our DFT code for the ground state's spin–orbit coupling)", "known_error": "In our tests on ten halides of Tl or Pb, HSE06 without spin–orbit coupling missed the measured gap by 0.3 eV on average, either way."}, "notes": ["HSE06's band edges were sought on its k-mesh, at points where the ground state's bands lie at or near their edges, and where its own levels pointed to a narrower gap. So a place that symmetry doesn't fix is usually taken from those bands, and is only rough.", "Real 4f levels can lie within the gap, and absorb light below it.", "In our tests on five halides of Tl or Pb, HSE06's gap with the coupling was 0.4 to 1.0 eV narrower than the measured one.", "Coordinates of k are in the reciprocal axes of the conventional cell.", "The remaining notes are on the crystal's structure and ground state.", "Sm is calculated as trivalent, with its 4f electrons held in the core, so their moment and levels are left out. Its PAW file is pslibrary's, regenerated with an added f projector that was set by agreement with VASP.", "Sm's empty 4f level may really lie below the conduction band, and narrow the gap."], "structure": {"cell": {"a": 7.659, "c": 13.885}, "sites": [["Rb", "2b", 0, 0, 0], ["Pb", "2c", "1/3", "2/3", 0.25], ["Sm", "2d", "2/3", "1/3", 0.25], ["Br", "12i", 0.0161, 0.3809, 0.6298]], "relaxed_in": "r²SCAN+rVV10", "starting_structure": "a calculated one from the Alexandria database"}, "values": {"band_gap_eV": 5.0, "gap_type": "indirect, but nearly direct", "valence_top_at": "near k = (0.27, 0.2, 0)", "conduction_bottom_at": "near k = (0.32, 0.32, 0.24)", "least_direct_gap_eV": 5.02, "least_direct_gap_at": "near k = (0.3, 0.3, 0.18)", "band_gap_with_spin_orbit_eV": 4.19, "least_direct_gap_with_spin_orbit_eV": 4.2}, "ground_state": {"method": "r²SCAN+rVV10", "program": "Our DFT code, and our DFT code for spin–orbit coupling", "energy_above_hull_meV_per_atom": 50, "band_gap_eV": 4.43, "band_gap_with_spin_orbit_eV": 3.63, "magnetic_order_without_4f_moments": "none"}, "notes_on_the_results": {"notes": ["At their nearest, the two edges' k-points lie 0.18 Å⁻¹ apart.", "The gap with spin–orbit coupling is HSE06's, less the 0.81 eV that the coupling takes from the gap in r²SCAN+rVV10 on this structure. That is only an estimate. The least direct gap with it is estimated in the same way. HSE06 itself wasn't run with the coupling, which the build that ran it can't add with 4f electrons in the core.", "The remaining notes are on the crystal's structure and ground state.", "The earlier builds can't add it with PAW files that hold 4f electrons in the core. The two runs' gaps are 3.63 eV with the coupling and 4.44 eV without it, and the gap that is given adds that change to the ground state's own."]}, "run_times": {"this_property": ["Our DFT code, HSE06 single point with band energies (18 atoms, 12 k-points, bands at 5 k-points): 5.0 min on 16 vCPUs (Intel Xeon)."]}}